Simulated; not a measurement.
{"formula": "ZrFeGe2", "space_group": "P4/nmm", "property": "magnetocrystalline anisotropy and orbital moments", "method": {"name": "r²SCAN with spin–orbit coupling, in the projected form, by second variation, summed by tetrahedra", "program": "dft", "known_error": "On 20 ferromagnetic metals in our tests, given their measured structures and orders, it had the measured easy direction for 16 and the anisotropy constant within a factor of two for 10, but another order can reverse its sign. r²SCAN has no unique form for spins that can tilt. On 60 random magnets with small cells, in the DFT code but with smearing, older PAW data and coarser k-meshes, the spin–orbit part in its multicollinear form, which we trust less, differed from the projected form's by a median of 21%, and had the other sign for 6. In the projected form, second variation came within 10% of self-consistent runs for 56 of the 58 of those that had both."}, "notes": ["These values belong to the calculated collinear order, which may well not be the real one, and another order would have others.", "The anisotropy is for 0 K, and includes the dipolar energy. We haven't tested the orbital moments against measurements.", "An element's sites are numbered as they come in the structure.", "The remaining notes are on the crystal's structure and ground state.", "r²SCAN can give a metal moments that are too large, or that the real one lacks, and can choose the wrong order."], "structure": {"origin_choice": 2, "cell": {"a": 3.73, "c": 9.579}, "sites": [["Zr", "2c", 0.25, 0.25, 0.2699], ["Fe", "2a", 0.75, 0.25, 0], ["Ge", "2b", 0.75, 0.25, 0.5], ["Ge", "2c", 0.25, 0.25, 0.8256]], "relaxed_in": "r²SCAN", "starting_structure": "a calculated one from the Alexandria database"}, "values": {"anisotropy_constant_MJ_per_m3": -0.54, "anisotropy_energy_meV_per_magnetic_atom": -0.23, "easy_plane_at_right_angles_to": "c", "direction_is_clear_of_the_k_point_error": true, "orbital_moments_μB": {"spins along c": {"Zr": 0.0, "Fe": 0.062}, "spins along a": {"Zr": 0.008, "Fe": 0.07}}}, "ground_state": {"method": "r²SCAN", "program": "dft", "energy_above_hull_meV_per_atom": 0, "magnetic_order": "antiferromagnetic"}, "notes_on_the_results": {"notes": ["In the calculated order, spins are parallel out to 9.51 Å, and opposed in all of the Fe–Fe pairs at 9.58 Å and in all at 9.94 Å. The real crystal's pattern can be another.", "Spin–orbit coupling is added to the collinear state by second variation. In r²SCAN the spin moments within atomic spheres are Zr ±0.03, Fe ±2.90, Ge2 ±0.03 μB.", "The spins lie in the plane at right angles to c. Along c they cost 0.226 meV per magnetic atom more, so K = −0.54 MJ/m³, to within about 0.02 from the k-points and how they are summed.", "In meV per magnetic atom, the energy along a less that along c is made of −0.067 from spin–orbit coupling in second variation with smearing, −0.005 from removing the smearing and −0.153 from the dipolar fields between the atoms (without a sample's shape). Half the change in each element's spin–orbit energy is Zr −0.060, Fe +0.001, Ge −0.009. That splits what two elements cause together equally between them, and would add up to the first part if second order were exact.", "Orbital moments are means over a site's atoms, projected on orthogonalised (Löwdin) atomic orbitals, in second variation, and positive where parallel to the atom's spin.", "The dipolar part is summed over the spin density of the run without spin–orbit coupling. It leaves out each atom's field on itself, taking an atom to be all the points that lie nearest to it. With touching spheres as the atoms, it would be −0.151 meV per magnetic atom, in place of −0.153.", "In its projected form, r²SCAN sees the spin density only along the direction that is being tested, so a tilt of the spins away from that direction has no exchange field.", "The finest k-mesh has 1,296 points. The directions' energies are summed on it by tetrahedra, which have no smearing but converge more slowly with the k-mesh. The density, the spin and orbital moments and the elements' shares have a Gaussian smearing of 0.1 eV. The PAW data and the cutoff, of 561 eV, are the defaults of the DFT code."]}, "run_times": {"this_property": ["r²SCAN single point (16 atoms, 162 k-points, spin-polarised): 14 s on 8 vCPUs (Intel Xeon).", "NumPy and SciPy, dipolar sum over the spin density: 5 s on 8 vCPUs (Intel Xeon).", "r²SCAN single point with force-theorem magnetic anisotropy, continued from the converged state, 2 runs (16 atoms, 162 k-points, spin-polarised): 74 s and 4.0 min (1,296-point k-mesh for the non-self-consistent bands) on 8 vCPUs (Intel Xeon).", "Together these used 44 vCPU-minutes."]}}